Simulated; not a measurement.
{"formula": "C5H7Cl2N5O", "space_group": "Pnma", "property": "band gap", "method": {"name": "HSE06, without phonons or spin–orbit coupling, but for the values that name the coupling", "program": "dft", "known_error": "In our tests on crystals of molecules or rare-gas atoms, HSE06's gap was 2 to 4.6 eV narrower than our G₀W₀'s and 3.8 narrower than one measured band gap, though 0.3 above one edge of absorption."}, "notes": ["HSE06's band edges were sought on its k-mesh, at points where the ground state's bands lie at or near their edges, and where its own levels pointed to a narrower gap. So a place that symmetry doesn't fix is usually taken from those bands, and is only rough.", "Coordinates of k are in the reciprocal axes of the conventional cell."], "values": {"band_gap_eV": 4.44, "gap_type": "indirect", "valence_top_at": "near k = (0, 0, 0.33)", "conduction_bottom_at": "near k = (0, 0.33, 0)", "least_direct_gap_eV": 4.49, "least_direct_gap_at": "Γ", "band_gap_with_spin_orbit_eV": 4.44}, "structure": {"cell": {"a": 13.596, "b": 6.391, "c": 9.8}, "sites": [["C", "4c", 0.0568, 0.25, 0.1903], ["C", "4c", 0.0942, 0.25, 0.408], ["C", "4c", 0.1798, 0.25, 0.3342], ["C", "4c", 0.1806, 0.25, 0.6127], ["C", "4c", 0.2736, 0.25, 0.3982], ["H", "4c", 0.0136, 0.25, 0.098], ["H", "4c", 0.0291, 0.25, 0.6042], ["H", "4c", 0.1183, 0.25, 0.7988], ["H", "4c", 0.205, 0.25, 0.1193], ["H", "4c", 0.2482, 0.25, 0.8], ["H", "4c", 0.3313, 0.25, 0.5929], ["H", "4c", 0.4445, 0.25, 0.1597], ["O", "4c", 0.3542, 0.25, 0.3439], ["N", "4c", 0.0185, 0.25, 0.3174], ["N", "4c", 0.0925, 0.25, 0.5467], ["N", "4c", 0.1537, 0.25, 0.1988], ["N", "4c", 0.1836, 0.25, 0.7464], ["N", "4c", 0.2646, 0.25, 0.5401], ["Cl", "4c", 0.3284, 0.25, -0.0002], ["Cl", "4c", 0.4657, 0.25, 0.677]], "relaxed_in": "r²SCAN+rVV10", "starting_structure": "a measured one from the Crystallography Open Database"}, "ground_state": {"method": "r²SCAN+rVV10", "program": "dft", "energy_above_hull_meV_per_atom": 97, "band_gap_eV": 3.58, "magnetic_order": "none"}, "notes_on_the_results": {"notes": ["Spin–orbit coupling doesn't change the gap in r²SCAN on this structure, and so is taken not to change HSE06's."]}, "run_times": {"this_property": ["HSE06 single point with band energies (80 atoms, 8 k-points, bands at 6 k-points): 21 s on 32 vCPUs (AMD EPYC).", "r²SCAN single point, 2 runs (80 atoms): 9 s (48 k-points) and 15 s (12 k-points) on 16 vCPUs.", "r²SCAN single point with band energies, 2 runs (80 atoms, 12 k-points): 15 s (bands at 41 k-points) and 32 s (bands at 22 k-points) on 16 vCPUs.", "r²SCAN+SOC single point with band energies (80 atoms, 12 k-points, with a search for the band edges over many further k-points): 52 s on 16 vCPUs (Intel Xeon).", "Together these used 44 vCPU-minutes.", "Of these, the runs added for a study of the band edges with spin–orbit coupling (methods run: r²SCAN, r²SCAN+SOC) used 33 vCPU-minutes.", "A calculation may also rest on runs that weren't added for it."]}}